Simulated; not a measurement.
{"formula": "Cs4CaCd3Br12", "space_group": "Im-3m", "property": "refractive index and optical absorption", "method": {"name": "r²SCAN+rVV10 by independent particles, moved to HSE06's gap, without excitons, local fields, phonons or spin–orbit coupling", "program": "dft", "known_error": "In our tests on 54 crystals with direct gaps over 1.2 eV, it missed the refractive index measured below the gap by 3% on average, while Abbe numbers were about a quarter too high, and absorption near the edge was often only half the measured."}, "notes": ["The onsets share the error of HSE06's gap. In our tests on 31 oxides and halides of Zn, Cd, Ga, In, Ge, Sn or Sb, HSE06's gap was nearly always narrower than the measured one, by 0.55 eV on average.", "The remaining notes are on the crystal's structure and ground state.", "The gap of a halide in r²SCAN+rVV10 is typically 25 to 35% too narrow, by our tests."], "structure": {"cell": {"a": 11.065}, "sites": [["Cs", "8c", 0.25, 0.25, 0.25], ["Ca", "2a", 0, 0, 0], ["Cd", "6b", 0, 0.5, 0.5], ["Br", "12d", 0.25, 0, 0.5], ["Br", "12e", 0.2545, 0, 0]], "relaxed_in": "r²SCAN+rVV10", "starting_structure": "a calculated one from the Alexandria database"}, "values": {"refractive_index_at_long_wavelengths": 1.87, "electronic_permittivity": 3.49, "refractive_index_at_589_nm": 1.92, "abbe_number": 21, "onset_of_direct_absorption_at_1_per_μm_eV": 3.35, "onset_above_band_gap_eV": 0.43, "onset_of_direct_absorption_at_10_per_μm_eV": 4.41, "direct_absorption_at_589_nm_per_μm": 0, "efficiency_of_an_ideal_solar_cell_0.5_μm_thick_by_direct_absorption_percent": 1.7}, "ground_state": {"method": "r²SCAN+rVV10", "program": "dft", "energy_above_hull_meV_per_atom": 15, "magnetic_order": "none"}, "notes_on_the_results": {"notes": ["Every transition is moved up by 0.50 eV, which makes the least direct gap 2.92 eV, as in HSE06. That is also its band gap. The calculated cell is nearly 4 copies of a smaller one, whose bands it folds together, so the least direct gap here may be an indirect gap of that smaller cell.", "The transition across r²SCAN+rVV10's least direct gap, at Γ in this cell's folded zone, is forbidden or nearly so: its Kane energy 2|p|²/m is under 0.01 eV. The first transition at that point whose mean Kane energy is 1 eV or more lies 0.41 eV higher.", "Direct absorption that is under 1 per μm, but can still matter in a thick piece, begins at the least direct gap of 2.92 eV.", "Up to 10 eV, the mean ε₂, smoothed by 0.1 eV, has peaks of 1.6 at 4.9 eV, 5.1 at 7.6 eV, 4.6 at 8.2 eV and 4.1 at 9.1 eV.", "Sunlight (AM1.5G) offers 2.4 mA/cm² above the band gap of 2.92 eV, of which a film 500 nm thick on a mirror, with no reflection at its front, absorbs 0.7. With only the radiative loss of a perfect absorber with that gap, a film's efficiency would be 1.7%."]}, "run_times": {"this_property": ["HSE06 single point with band energies (20 atoms, 3×3×3 k-mesh, bands at 4 k-points): 57 s on 16 vCPUs (Intel Xeon).", "r²SCAN+rVV10 single point with independent-particle optics (20 atoms, 3×3×3 k-mesh, 216 bands, k·p interpolation between the k-points): 5.3 min on 4 vCPUs (Intel Xeon).", "r²SCAN+rVV10 single point with independent-particle optics (20 atoms, 3×3×3 k-mesh, 1 k-point for the optics, 45 empty bands): 54 s on 4 vCPUs (Intel Xeon).", "Together these used 40 vCPU-minutes."]}}